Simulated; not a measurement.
{"formula": "CdRhNpO6", "space_group": "P-31c", "property": "Bader charges", "method": {"name": "r²SCAN, with Bader's analysis of the density", "program": "our DFT code", "known_error": "In our tests on over 100 crystals, our DFT code's and VASP's mean charges of an element differed by 0.01 e in the median, and by about 0.3 e at most, in perchlorates, where our DFT code's match a calculation with all the electrons."}, "notes": ["A Bader charge is not an oxidation state: in a salt it's usually smaller, and in an alloy it also counts how the atoms share the space.", "Our own script averages the atoms' charges, and gives any maximum of the density on a bond between two like atoms of a non-metal or metalloid to those atoms.", "The values leave out spin–orbit coupling.", "The remaining notes are on the crystal's structure and ground state.", "A partly filled 5f shell has several states in r²SCAN, and a calculation can end in one that is up to 0.1 eV per atom above the lowest, with another gap and another ranking of the magnetic orders.", "The ground state's moments on neptunium are the spins alone, without the orbital moments that spin–orbit coupling brings. The real moments on neptunium, and their order, may be quite different, or they may vanish.", "r²SCAN puts the filled 5f levels of neptunium too high and the empty ones too low, so the real gap may be much wider than r²SCAN's, as it was by 1.5 to 2 eV in our tests of three dioxides.", "The magnetic orders were compared without spin–orbit coupling, which is strong on Rh, and can change which is lowest.", "r²SCAN can choose the wrong magnetic order, or give one to a crystal that really has none."], "caution": "The crystal's structure or ground state is in some doubt; see the notes after the results.", "values": {"mean_charges_e": {"Cd": 1.44, "Rh": 1.61, "Np": 2.77, "O": -0.97}, "mean_basin_volumes_Å3": {"Cd": 14.4, "Rh": 11.0, "Np": 14.1, "O": 13.0}}, "structure": {"cell": {"a": 5.285, "c": 9.726}, "sites": [["Cd", "2b", 0, 0, 0], ["Rh", "2c", "1/3", "2/3", 0.25], ["Np", "2d", "2/3", "1/3", 0.25], ["O", "12i", 0.0109, 0.3589, 0.1372]], "relaxed_in": "r²SCAN", "starting_structure": "a calculated one from the Alexandria database"}, "ground_state": {"method": "r²SCAN", "program": "our DFT code", "energy_above_hull_meV_per_atom": 77, "magnetic_order": "antiferromagnetic"}, "notes_on_the_results": {"notes": ["The remaining notes are on the crystal's structure and ground state.", "In its magnetic order, a distortion strains the crystal by up to 1.0% and shifts atoms by up to 0.05 Å, which is averaged out in the structure that is given.", "The ground state's band edges weren't searched for again with spin–orbit coupling, so its gap with that may be too wide."]}, "run_times": {"this_property": ["Our DFT code, r²SCAN single point with Bader charges (36 atoms, 90 k-points, spin-polarised): 2.9 min on 16 vCPUs (Intel Xeon)."]}}